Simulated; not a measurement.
{"formula": "GaSb", "space_group": "F-43m", "property": "a dopant's or impurity's charge states, levels and formation energy", "of": {"defect": "interstitial Mo"}, "series": ["Guests between the atoms in GaSb (F-43m)", "Mo between the atoms in different crystals"], "results": {"r²SCAN+rVV10": {"method": {"name": "r²SCAN+rVV10 supercell at one k-point, searched from several starting structures in PBEsol, corrected for its size, and set against HSE06's band edges, with the energies of the states that are stable or nearly so from a larger supercell of 128 atoms at four k-points", "program": "VASP 6.6.1 for the supercells and the alignment of the band edges, and our DFT code for the host's permittivities, gap in HSE06 and competing phases, with our own scripts for the search, the relaxations and the size correction", "known_error": "As it's run here, against 10 measured levels of interstitials (all in Si or Ge), this method was 0.08 eV off on average, or 7% of the gap (18% at worst), where guessing mid-gap is 27% off. Any that it didn't find in the gap (2) count as at its edge. That passed our mark. As it's run here, against 33 measured levels of 4d and 5d metals on a site (21 in Si or Ge), this method was 0.18 eV off on average, or 14% of the gap (35% at worst), and mostly too high, where guessing mid-gap is 26% off. Any that it didn't find in the gap (5) count as at its edge. That passed our mark. The tests of the method as it's run here weren't blind: the calculation, and our rules for which values count, were refined after results on those cases had been seen, though nothing was fitted to them. Formation energies were checked only for 8 interstitial 3d metals in Si, and were 0.43 eV (16%) from measured ones on average, and mostly too low.", "formation_energies": "They are VASP's, all lowered by 0.01 eV, which is our DFT code's difference from it on single points at a charge of 0, each with its own elements. That is because VASP's PAW files here are lighter."}, "values": {"host_band_gap_in_HSE06_eV": 0.88, "stable_charges": [2, 1, 0], "transition_levels": [{"charges": "+2/+1", "above_valence_band_eV": 0.07, "below_conduction_band_eV": 0.81}, {"charges": "+1/0", "above_valence_band_eV": 0.39, "below_conduction_band_eV": 0.49}], "formation_energy_with_fermi_level_at_valence_band_top_eV": {"+3": 3.38, "+2": 3.07, "+1": 3.14, "0": 3.52, "-1": 4.74}, "formation_energy_with_fermi_level_in_mid_gap_eV": 3.52, "growth_for_these_energies": {"favours_the_defect": "most", "chemical_potentials_from_elements_at_0_K_eV": {"Mo": -0.13}, "in_equilibrium_with": ["elemental Sb", "solid Mo₃Ga from the Materials Project"]}, "unpaired_electrons": {"+2": null, "+1": 1, "0": 0}, "capture_of_a_carrier": {"check_of_the_relaxation_energy": {"method": "r²SCAN+rVV10 in VASP, on its own structures, corrected for each cell's size", "in_the_first_supercell_at_one_k_point_eV": 0.11, "in_128_atoms_with_four_k_points_eV": 0.12}, "charge_before": 1, "captures": "electron", "zero_phonon_line_eV": 0.49, "relaxation_energy_eV": 0.11, "mean_phonon_energy_meV": 18, "huang_rhys_factor": 6.0, "classical_barrier_to_nonradiative_capture_eV": 0.35, "emission_peak_if_radiative_eV": 0.38, "emission_width_at_300_K_eV": 0.18}}, "bader_charges": {"method": "Bader's partition of r²SCAN+rVV10's density in our DFT code, on VASP's structures and spins, in units of e. They are usually much smaller than formal charges.", "by_the_cell's_charge": {"+2": {"guest": 0.51, "nearest_neighbours": [{"element": "Ga", "count": 4, "mean_charge": 0.3, "in_the_perfect_crystal": 0.37}, {"element": "Sb", "count": 6, "mean_charge": -0.37, "in_the_perfect_crystal": -0.37}]}, "+1": {"guest": 0.4, "nearest_neighbours": [{"element": "Ga", "count": 4, "mean_charge": 0.31, "in_the_perfect_crystal": 0.37}, {"element": "Sb", "count": 6, "mean_charge": -0.4, "in_the_perfect_crystal": -0.37}]}, "0": {"guest": 0.28, "nearest_neighbours": [{"element": "Ga", "count": 4, "mean_charge": 0.31, "in_the_perfect_crystal": 0.37}, {"element": "Sb", "count": 6, "mean_charge": -0.43, "in_the_perfect_crystal": -0.37}]}}}, "second_code": {"method": "Our DFT code repeated the stable states in r²SCAN+rVV10 as single points on VASP's structures and spins, with its own PAW files and its own energies of the elements. It then searched each for a lower electronic state, with the spin free and the atoms held. The structures, the band edges, any change in a larger supercell and any hydrogen-like estimate are taken from the first calculation, so those aren't checked.", "levels_above_valence_band": {"(+2/+1)": {"VASP_eV": 0.07, "dft_eV": 0.08, "difference_as_percent_of_the_gap": 1.4}, "(+1/0)": {"VASP_eV": 0.39, "dft_eV": 0.41, "difference_as_percent_of_the_gap": 2.3}}, "formation_energy_from_the_elements_in_mid_gap": {"VASP_eV": 3.41, "dft_eV": 3.4, "difference_as_percent": -0.4}, "search_by_charge": {"+2": "It found no state more than 0.05 eV lower.", "+1": "It found no state more than 0.05 eV lower.", "0": "It found no state more than 0.05 eV lower."}}, "g0w0": {"method": "Our DFT code ran G₀W₀ from r²SCAN, without spin–orbit coupling, on the host's own cell, with a k-mesh of 4×4×4, and on the defect's closed shells, with the supercell's 54 sites and one k-point. A closed shell's quasiparticle gives the level with the atoms held, and our own code corrects that for the cell's size, taking its charge as a point. VASP's energy of the relaxation that follows is added where an electron leaves, and subtracted where one arrives. A level that takes several electrons at once is the mean of its steps. These levels weren't converged in the cell's size or checked against measurements, and a d or f level can depend strongly on the functional from which G₀W₀ starts.", "host's_gap_eV": 0.86, "levels": {"(+1/0)": {"r²SCAN+rVV10's_level_as_percent_of_HSE06's_gap": 44, "G₀W₀'s_level_above_its_valence_band_eV": 0.39, "as_percent_of_its_gap": 45, "steps": [{"from_charge": 0, "to_charge": 1, "G₀W₀'s_level_with_the_atoms_held_eV": 0.36, "r²SCAN+rVV10's_relaxation_energy_eV": 0.11, "change_in_a_larger_supercell_eV": -0.09}]}}}}, "HSE06": {"method": {"name": "HSE06 supercell at one k-point, with the atoms relaxed from where r²SCAN+rVV10 left them after a search in PBEsol, and also from where the other hybrid did, and corrected for its size, with r²SCAN+rVV10's changes of energy in a larger supercell of 128 atoms at four k-points", "program": "Our DFT code, after the semilocal runs in VASP 6.6.1, with our own scripts for the search, the relaxations and the size correction", "known_error": "As it's run here, against 9 measured levels of interstitials (all in Si or Ge), this method was 0.13 eV off on average, or 12% of the gap (28% at worst), where guessing mid-gap is 26% off. Any that it didn't find in the gap (2) count as at its edge. That missed our pass mark, since it lacked over a fifth of the levels. It gave no value for 1 more. As it's run here, against 33 measured levels of 4d and 5d metals on a site (21 in Si or Ge), this method was 0.12 eV off on average, or 10% of the gap (32% at worst), and mostly too high, where guessing mid-gap is 26% off. Any that it didn't find in the gap (6) count as at its edge. That passed our mark. The tests of the method as it's run here weren't blind: the calculation, and our rules for which values count, were refined after results on those cases had been seen, though nothing was fitted to them."}, "values": {"host_band_gap_eV": 0.88, "stable_charges": [2, 1, 0], "transition_levels": [{"charges": "+2/+1", "above_valence_band_eV": 0.04, "below_conduction_band_eV": 0.84}, {"charges": "+1/0", "above_valence_band_eV": 0.4, "below_conduction_band_eV": 0.48}]}}, "DD-RSH-CAM": {"method": {"name": "DD-RSH-CAM supercell at one k-point, with the atoms relaxed from where r²SCAN+rVV10 left them after a search in PBEsol, and corrected for its size, with r²SCAN+rVV10's changes of energy in a larger supercell of 128 atoms at four k-points", "program": "Our DFT code, after the semilocal runs in VASP 6.6.1, with our own scripts for the search, the relaxations and the size correction", "known_error": "As it's run here, against 9 measured levels of interstitials (all in Si or Ge), this method was 0.23 eV off on average, or 20% of the gap (54% at worst), and mostly too high, where guessing mid-gap is 26% off. Any that it didn't find in the gap (2) count as at its edge. That missed our pass mark, since it lacked over a fifth of the levels. It gave no value for 1 more. As it's run here, against 31 measured levels of 4d and 5d metals on a site (21 in Si or Ge), this method was 0.17 eV off on average, or 13% of the gap (32% at worst), and mostly too high, where guessing mid-gap is 25% off. Any that it didn't find in the gap (6) count as at its edge. That passed our mark. It gave no value for 2 more. The tests of the method as it's run here weren't blind: the calculation, and our rules for which values count, were refined after results on those cases had been seen, though nothing was fitted to them."}, "values": {"host_band_gap_eV": 1.01, "stable_charges": [2, 1, 0], "transition_levels": [{"charges": "+2/+1", "above_valence_band_eV": 0.1, "below_conduction_band_eV": 0.92}, {"charges": "+1/0", "above_valence_band_eV": 0.4, "below_conduction_band_eV": 0.61}]}}}, "formation_energy_from_the_elements_in_mid_gap": {"about": "The guest comes from its element at 0 K, and any atom that it replaces returns to its own, so no compound limits their chemical potentials. The Fermi level is in the middle of HSE06's gap, and each method has its own lowest charge there. The elements have r²SCAN's structures and magnetic orders in each method, but for weak moments and moves worth under 0.05 eV, and any change that r²SCAN found in a larger supercell is added in each. Unless it's noted otherwise, the r²SCAN and rev-vdW-DF2 values are VASP's, shifted by our DFT code's difference from it on single points in r²SCAN. The HSE06 value comes from the same code and supercells as its levels, with no dispersion forces. The rev-vdW-DF2 value comes from single points in VASP on r²SCAN's structures and spins, at each charge within 0.5 eV of the lowest in r²SCAN. HSE06's and rev-vdW-DF2's formation energies haven't been checked against measurements. HSE06's value rests on elemental Mo, and a hybrid is poorly suited to a metal with partly filled d bands.", "r²SCAN+rVV10": {"program": "VASP, shifted towards our DFT code", "charge": 0, "energy_eV": 3.4}, "HSE06": {"program": "our DFT code", "charge": 0, "energy_eV": 3.39, "by_charge_with_fermi_level_at_valence_band_top_eV": {"+2": 2.96, "+1": 2.99, "0": 3.39}}, "rev-vdW-DF2": {"program": "VASP, shifted towards our DFT code", "charge": 0, "energy_eV": 3.43}, "agreement": {"on_the_sign": "they agree", "spread_eV": 0.04, "spread_as_percent_of_the_mean_size": 1}}, "explaining_quantities": {"about": "These are for the first supercell, and the charges that came out stable, except those whose energy is only an estimate. Each functional relaxes from the last one's structure, and stops once it's predicted to gain under 8 meV more (16 in r²SCAN, after its first step), so distances may be a few hundredths of an Å off its own minimum, or still the last one's. One k-point can split bonds that should be equal, by as much as 6% for a soft centre in a narrow gap, and so a splitting of that size doesn't show a real distortion. A guest's move off its site may be false too. Orbitals are Kohn–Sham ones at the supercell's one k-point, which misses the band edges, and count from that functional's own valence-band top with no correction for the cell's charge, so they aren't transition levels. The nearest atoms needn't all be bonded.", "host_band_edges_on_r²SCAN+rVV10's_structure_with_the_mean_potentials_aligned": {"r²SCAN+rVV10": {"valence_band_top_eV": 0.0, "conduction_band_bottom_eV": 0.5}, "HSE06": {"valence_band_top_eV": -0.2, "conduction_band_bottom_eV": 0.67}}, "host_static_permittivity_in_r²SCAN_principal_values": [16.3, 16.3, 16.3], "r²SCAN+rVV10": {"moments_and_shares": "within VASP's atomic spheres", "by_charge": {"+2": {"is_settled": false, "nearest_atoms_Å": {"Ga": [2.64, 2.69, 2.78, 2.78], "Sb": [3.03, 3.04, 3.04, 3.08, 3.09, 3.18]}, "largest_move_of_a_host_atom_Å": 0.14, "the_cell's_moment_μB": 2, "moment_on_the_guest_μB": 1.4, "highest_filled_orbital": {"eV": -0.21, "percent_on_the_guest": 10}, "lowest_empty_orbital": {"eV": 0.28, "percent_on_the_guest": 59}}, "+1": {"nearest_atoms_Å": {"Ga": [2.59, 2.6, 2.79, 2.81], "Sb": [3.02, 3.07, 3.08, 3.08, 3.09, 3.13]}, "largest_move_of_a_host_atom_Å": 0.15, "the_cell's_moment_μB": 1, "moment_on_the_guest_μB": 0.73, "highest_filled_orbital": {"eV": -0.01, "percent_on_the_guest": 54}, "lowest_empty_orbital": {"eV": 0.57, "percent_on_the_guest": 60}}, "0": {"nearest_atoms_Å": {"Ga": [2.6, 2.62, 2.68, 2.73], "Sb": [3.07, 3.07, 3.08, 3.08, 3.09, 3.13]}, "largest_move_of_a_host_atom_Å": 0.06, "the_cell's_moment_μB": 0, "highest_filled_orbital": {"eV": 0.21, "percent_on_the_guest": 52}, "lowest_empty_orbital": {"eV": 1.03, "percent_on_the_guest": 33}}}}, "HSE06": {"moments_and_shares": "Hirshfeld's and Voronoi's, in our DFT code", "by_charge": {"+2": {"nearest_atoms_Å": {"Ga": [2.65, 2.71, 2.8, 2.8], "Sb": [3.02, 3.02, 3.02, 3.06, 3.07, 3.14]}, "largest_move_of_a_host_atom_Å": 0.15, "the_cell's_moment_μB": 2, "moment_on_the_guest_μB": 1.49, "highest_filled_orbital": {"eV": -0.28, "percent_on_the_guest": 4}, "lowest_empty_orbital": {"eV": 0.72, "percent_on_the_guest": 40}}, "+1": {"nearest_atoms_Å": {"Ga": [2.6, 2.6, 2.81, 2.83], "Sb": [3.02, 3.05, 3.06, 3.06, 3.07, 3.1]}, "largest_move_of_a_host_atom_Å": 0.16, "the_cell's_moment_μB": 1, "moment_on_the_guest_μB": 0.77, "highest_filled_orbital": {"eV": -0.09, "percent_on_the_guest": 35}, "lowest_empty_orbital": {"eV": 1.04, "percent_on_the_guest": 39}}, "0": {"nearest_atoms_Å": {"Ga": [2.6, 2.62, 2.69, 2.73], "Sb": [3.06, 3.06, 3.06, 3.07, 3.08, 3.11]}, "largest_move_of_a_host_atom_Å": 0.06, "the_cell's_moment_μB": 0, "highest_filled_orbital": {"eV": 0.15, "percent_on_the_guest": 35}, "lowest_empty_orbital": {"eV": 1.48, "percent_on_the_guest": 13}}}}, "DD-RSH-CAM": {"moments_and_shares": "Hirshfeld's and Voronoi's, in our DFT code", "by_charge": {"+2": {"nearest_atoms_Å": {"Ga": [2.73, 2.73, 2.83, 2.84], "Sb": [2.99, 3.0, 3.0, 3.01, 3.02]}, "largest_move_of_a_host_atom_Å": 0.22, "the_cell's_moment_μB": 4, "moment_on_the_guest_μB": 2.95, "highest_filled_orbital": {"eV": -0.26, "percent_on_the_guest": 10}, "lowest_empty_orbital": {"eV": 0.78, "percent_on_the_guest": 33}}, "+1": {"nearest_atoms_Å": {"Ga": [2.61, 2.61, 2.82, 2.83], "Sb": [3.01, 3.05, 3.05, 3.06, 3.06, 3.1]}, "largest_move_of_a_host_atom_Å": 0.17, "the_cell's_moment_μB": 1, "moment_on_the_guest_μB": 0.81, "highest_filled_orbital": {"eV": -0.1, "percent_on_the_guest": 35}, "lowest_empty_orbital": {"eV": 1.04, "percent_on_the_guest": 37}}, "0": {"nearest_atoms_Å": {"Ga": [2.61, 2.62, 2.69, 2.73], "Sb": [3.06, 3.06, 3.06, 3.06, 3.07, 3.11]}, "largest_move_of_a_host_atom_Å": 0.06, "the_cell's_moment_μB": 0, "highest_filled_orbital": {"eV": 0.11, "percent_on_the_guest": 33}, "lowest_empty_orbital": {"eV": 1.49, "percent_on_the_guest": 13}}}}}, "structure": {"host": {"relaxed_in": "r²SCAN+rVV10", "relaxed_by": "our DFT code", "cell": {"a": 6.105}, "sites": [["Ga", "4a", 0, 0, 0], ["Sb", "4c", 0.25, 0.25, 0.25]], "starting_structure": "a calculated one from the Materials Project"}, "defect_in_r²SCAN+rVV10": {"supercell_vectors_Å": [[9.157, 0.0, -9.157], [0.0, 9.157, -9.157], [9.157, 9.157, 0.0]], "the_16_nearest_atoms_from_the_guest_by_charge_Å": {"+2, not settled": [["Ga", 1.5, 1.57, 1.5], ["Ga", -1.51, 1.62, -1.51], ["Ga", -1.6, -1.58, 1.63], ["Ga", 1.64, -1.58, -1.59], ["Sb", 0.0, -3.03, 0.0], ["Sb", 0.03, -0.03, -3.04], ["Sb", -3.04, -0.02, 0.02], ["Sb", -0.02, -0.03, 3.08], ["Sb", 3.09, -0.02, -0.02], ["Sb", 0.0, 3.18, 0.0], ["Ga", -1.54, -4.57, -1.54], ["Ga", -4.57, -1.54, -1.55], ["Ga", -1.55, -1.54, -4.57], ["Ga", 1.55, -4.57, 1.55], ["Ga", 1.55, 1.56, -4.57], ["Ga", -4.57, 1.56, 1.55]], "+1": [["Ga", 1.49, 1.5, 1.5], ["Ga", -1.5, 1.51, -1.49], ["Ga", -1.62, -1.59, 1.63], ["Ga", 1.64, -1.59, -1.62], ["Sb", 0.01, -3.02, 0.0], ["Sb", 0.07, -0.06, -3.07], ["Sb", 3.08, -0.05, -0.05], ["Sb", -3.08, -0.05, 0.06], ["Sb", -0.06, -0.06, 3.08], ["Sb", 0.0, 3.13, 0.0], ["Ga", -1.53, -1.56, -4.57], ["Ga", -1.53, -4.58, -1.52], ["Ga", -4.57, -1.56, -1.53], ["Ga", 1.57, 1.52, -4.58], ["Ga", 1.54, -4.58, 1.54], ["Ga", 4.58, 1.52, -1.56]], "0": [["Ga", 1.51, 1.49, 1.5], ["Ga", -1.51, 1.5, -1.53], ["Ga", -1.53, -1.58, 1.53], ["Ga", 1.57, -1.6, -1.56], ["Sb", -3.07, -0.02, 0.02], ["Sb", 0.0, 3.07, -0.02], ["Sb", 3.08, -0.03, -0.04], ["Sb", -0.02, -0.03, 3.08], ["Sb", 0.04, -0.04, -3.09], ["Sb", 0.03, -3.13, -0.02], ["Ga", -1.54, 4.56, 1.53], ["Ga", -4.57, 1.51, 1.54], ["Ga", 1.55, 4.55, -1.55], ["Ga", -1.55, 1.51, 4.57], ["Ga", -4.56, -1.56, -1.54], ["Ga", 1.54, -1.57, 4.56]]}}}, "notes": {"on all the methods": ["Charges from +4 to −2 were calculated, in a supercell of 54 atoms whose images lie 12.9 Å apart. There, at one mean-value k-point, away from Γ, VASP relaxed 95 defect structures with PBEsol, and then, with r²SCAN+rVV10, the best at each charge that the defect held. A relaxation stops, often at its first step in the second functional, once it is predicted to gain under 4 meV more in the first or 8 meV in the second (16 after its first step), and that gain is counted. One that runs out of steps may have up to 50 meV left. The size correction (after Kumagai and Oba) uses a static permittivity of 16.3. Across a direct gap of only 0.53 eV that permittivity may be too large, and so the correction too small. Of the structures in PBEsol, 60 began from random places, at charges of +3, +2, +1, 0 and −1, and one of these came to no usable end. Where PBEsol left other forms near the best there, the lowest few were relaxed in r²SCAN+rVV10 too. Last, six in PBEsol began from the best structure of a nearby charge. That stage found no clearly lower state that is counted. Since the first supercell's size can decide between close structures, three more of them, at charges of +2, +1 and 0, were relaxed in r²SCAN+rVV10 in a larger one too. No clearly lower state came of that.", "Only its likeliest places and some random ones were calculated, so a lower one may have been missed.", "A guest that takes a host atom's site, and leaves that atom between the others, can count as this defect too, but the search often misses such forms. The values aren't compared with those of the two as separate defects, which may cost less.", "Only the nearest neighbours are listed, so longer bonds may be left out.", "Every value leaves out spin–orbit coupling, which in r²SCAN+rVV10 narrows the host's gap by 0.22 eV (42%).", "The host was relaxed with its symmetry kept. On a coarser k-mesh that both codes took, VASP's gap with the supercell's PAW files differs from our DFT code's in HSE06 by +0.007 eV (+0.8%), and in DD-RSH-CAM by +0.060 eV (+5.9%). The conduction-band bottom is set by our DFT code's gap, so depths below it from VASP's cells would change by as much against VASP's own.", "DD-RSH-CAM's share of exact exchange comes from the electronic permittivity in r²SCAN, and wasn't made self-consistent. Fitted to the screening in the random-phase approximation on r²SCAN's bands, its inverse range is 1.16 Å⁻¹.", "The search can still miss a lower structure. In 91 settled defects of a random sample, twelve further random starting structures at each charge that they held lowered the least energy at some Fermi level by over 0.1 eV in 11, in r²SCAN's first supercell. The median of those falls was 0.4 eV (17% of the gap), and the largest 1.9 eV. Counting unstable charges too, 27 of 424 states fell by over 0.1 eV. This record's values include no such further random structures.", "To scale any error here, 0.1 eV is 11% of this crystal's gap in HSE06. The tests and other runs of ours that the methods' notes cite mostly used earlier builds of the programs."], "on r²SCAN+rVV10": ["Aligned by the mean electrostatic potential, HSE06's valence-band top lies 0.20 eV below r²SCAN+rVV10's, and its conduction-band bottom 0.18 eV above r²SCAN+rVV10's, whose gap is 0.50 eV with the supercell's settings. Unless it is said below, a deep level stays put while those edges move, so its depth changes by that edge's shift.", "With r²SCAN+rVV10, VASP also relaxed the states that are stable or nearly so in a larger supercell, of 128 atoms whose images lie 17.3 Å apart, and corrected them likewise. That changed their energies by +0.08 eV at +2, +0.10 eV at +1 and +0.01 eV at 0. In that cell they and the perfect crystal were last relaxed with four k-points in place of one, which by itself changed their energies by up to 0.06 eV. The results include those changes, while the structures and the relaxation that follows a capture are the first cell's. Any other charge takes the change of the nearest one that was repeated. Counting from the valence-band top, the first cell alone gave (+2/+1) at 0.05 eV; (+1/0) at 0.47 eV.", "No negative state was found to be stable in the gap (though the crossing (0/−1) lies only 0.34 eV inside the conduction band).", "At a charge of +2, with two unpaired electrons and 80% of the atoms' spin on one Mo, it has 4 Ga at 2.64 to 2.78 Å and 6 Sb at 3.03 to 3.18 Å. At a charge of +1, with one unpaired electron and 76% of the atoms' spin on one Mo, it has 4 Ga at 2.59 to 2.81 Å and 6 Sb at 3.02 to 3.13 Å. At a charge of 0, it has 4 Ga at 2.60 to 2.73 Å and 6 Sb at 3.07 to 3.13 Å.", "From its element at 0 K, whatever else that would form, it costs 0.13 eV less.", "At a charge of +1 the defect can capture an electron from the conduction-band bottom, which frees 0.49 eV. The atoms then move, by 2.8 amu^½ Å in mass-weighted distance, and give 0.11 eV to phonons, so the emission peaks at 0.38 eV. By the forces that set off that motion, the phonons' mean energy is 18 meV, and so the Huang–Rhys factor is 6.0. That makes the band 0.10 eV wide at half its height in the cold, and 0.18 eV at 300 K. The two states' parabolas cross 0.35 eV up, which is the classical barrier to capture without light. Any error in HSE06's gap passes into these energies. Stiff modes rule the phonons' mean energy, so the Huang–Rhys factor is a lower bound. This isn't the light of a transition within Mo's own d or f shells, which wasn't calculated. In our tests of an earlier version of this method in GaN, emission peaks were 0.15 to 0.9 eV too low, or 4 to 26% of its gap.", "Where Mo has a partly filled d or f shell, its levels are less sure, since r²SCAN misplaces such a shell. The spin isn't settled, since in the first supercell, with four unpaired electrons the charge of +2 lies only about 0.14 eV higher than with two. That near the valence-band top, and at so high a charge, (+2/+1) may not lie in the gap at all, given the error of the correction for the cell's size.", "These numbers aren't settled, and are only for information. With the Fermi level at the valence-band top, the formation energy came out at 4.62 eV at a charge of +4 and 6.23 eV at −2.", "At a charge of +3, where it isn't stable, the last carriers may be the band's own, which only so small a cell holds near the defect. The level (+2/+1) lies inside r²SCAN's own valence band, and would leave the gap if it moved with that edge to HSE06's.", "The chemical potentials rest on energies at 0 K in r²SCAN+rVV10, by our DFT code, of the elements, the host and any competing phases, each relaxed within its symmetry and searched for lower magnetic states in small cells. Those phases were picked from lists of known and predicted crystals by earlier calculations and learned potentials' estimates, so one may have been missed. Unmeasured cells that seem to be only the host with a little of the guest weren't counted."], "on HSE06": ["Our DFT code then relaxed the perfect cell and twelve of the defect's structures in HSE06, on the same lattice but without dispersion forces. The perfect cell's atoms hardly moved. The valence-band top is the perfect cell's highest level, moved by HSE06's step from its k-point to the true top, and the gap of 0.9 eV is HSE06's by our DFT code.", "At each structure's end our DFT code searched for a lower electronic state, with the net spin free. The atoms were held in that search, so it can miss a state that is lower only once they have moved. At a charge of +4 it found a state 0.41 eV lower, with a net moment of 2.0 μB, which isn't counted, since a carrier is in a band or a wide orbital there, which gains too much by exchange with itself in so small a cell.", "At a charge of +2 the defect was also relaxed from the structure and spin that it has in DD-RSH-CAM, which gave no clearly lower state that it holds tightly.", "With r²SCAN+rVV10, VASP also relaxed the states that are stable or nearly so in a larger supercell, of 128 atoms whose images lie 17.3 Å apart, and corrected them likewise. That changed their energies by +0.08 eV at +2, +0.10 eV at +1 and +0.01 eV at 0. In that cell they and the perfect crystal were last relaxed with four k-points in place of one, which by itself changed their energies by up to 0.06 eV. HSE06 wasn't run in that cell, and its energies at those charges are given the same changes. Any other charge takes the change of the nearest one that was repeated.", "As the Fermi level rises through the gap, the defect's charge goes from +2 to +1, then 0. (+2/+1) lies 0.04 eV above the valence-band top and 0.84 eV below the conduction-band bottom. (+1/0) lies 0.40 eV above the valence-band top and 0.48 eV below the conduction-band bottom. No negative state was found to be stable in the gap (though the crossing (0/−1) lies only 0.49 eV inside the conduction band).", "Counting from the valence-band top, the study from r²SCAN+rVV10's energies, in the same gap, has (+2/+1) at 0.07 eV; (+1/0) at 0.39 eV.", "At a charge of +2, with two unpaired electrons and 73% of the atoms' spin on one Mo, it has 4 Ga at 2.65 to 2.80 Å and 6 Sb at 3.02 to 3.14 Å. At a charge of +1, with one unpaired electron and 74% of the atoms' spin on one Mo, it has 4 Ga at 2.60 to 2.83 Å and 6 Sb at 3.02 to 3.10 Å. At a charge of 0, it has 4 Ga at 2.60 to 2.73 Å and 6 Sb at 3.06 to 3.11 Å.", "The defect's own relaxation in HSE06 gained 0.02 eV at +4, 0.02 eV at +3, 0.02 eV at +2, 0.01 eV at +1, 0.00 eV at 0, 0.02 eV at −1 and 0.01 eV at −2.", "At a charge of +1 the defect can capture an electron from the conduction-band bottom, which frees 0.48 eV. The atoms then move, by 2.8 amu^½ Å in mass-weighted distance, and give 0.10 eV to phonons, so the emission peaks at 0.37 eV. By the forces that set off that motion, the phonons' mean energy is 18 meV, and so the Huang–Rhys factor is 5.6. That makes the band 0.10 eV wide at half its height in the cold, and 0.17 eV at 300 K. The two states' parabolas cross 0.35 eV up, which is the classical barrier to capture without light. Any error in HSE06's gap passes into these energies. Stiff modes rule the phonons' mean energy, so the Huang–Rhys factor is a lower bound. This isn't the light of a transition within Mo's own d or f shells, which wasn't calculated. This hybrid's light, as it's calculated here, wasn't checked against measurement.", "Where Mo has a partly filled d or f shell, its levels are less sure, since its starting structures and spins come from semilocal functionals, and a hybrid too can misplace such a shell. That near the valence-band top, and at so high a charge, (+2/+1) may not lie in the gap at all, given the error of the correction for the cell's size."], "on DD-RSH-CAM": ["Our DFT code then relaxed the perfect cell and eleven of the defect's structures in DD-RSH-CAM, on the same lattice but without dispersion forces. The perfect cell's atoms hardly moved. The valence-band top is the perfect cell's highest level, moved by DD-RSH-CAM's step from its k-point to the true top, and the gap of 1.0 eV is DD-RSH-CAM's by our DFT code. DD-RSH-CAM's share of exact exchange falls from 100% at short range to 7% at long range, which is the inverse of the crystal's electronic permittivity, and is half way between at 0.4 Å.", "At each structure's end our DFT code searched for a lower electronic state, with the net spin free. The atoms were held in that search, so it can miss a state that is lower only once they have moved. At a charge of +4 it found a state 0.53 eV lower, with a net moment of 2.0 μB, which isn't counted, since a carrier is in a band or a wide orbital there, which gains too much by exchange with itself in so small a cell.", "With r²SCAN+rVV10, VASP also relaxed the states that are stable or nearly so in a larger supercell, of 128 atoms whose images lie 17.3 Å apart, and corrected them likewise. That changed their energies by +0.08 eV at +2, +0.10 eV at +1 and +0.01 eV at 0. In that cell they and the perfect crystal were last relaxed with four k-points in place of one, which by itself changed their energies by up to 0.06 eV. DD-RSH-CAM wasn't run in that cell, and its energies at those charges are given the same changes. Any other charge takes the change of the nearest one that was repeated.", "As the Fermi level rises through the gap, the defect's charge goes from +2 to +1, then 0. (+2/+1) lies 0.10 eV above the valence-band top and 0.92 eV below the conduction-band bottom. (+1/0) lies 0.40 eV above the valence-band top and 0.61 eV below the conduction-band bottom. No negative state was found to be stable in the gap (though the crossing (0/−1) lies only 0.34 eV inside the conduction band).", "Counting from the valence-band top, the study from r²SCAN+rVV10's energies, in HSE06's gap of 0.9 eV, has (+2/+1) at 0.07 eV; (+1/0) at 0.39 eV. That puts (+2/+1) 0.81 eV and (+1/0) 0.49 eV below HSE06's conduction-band bottom.", "At a charge of +2, with four unpaired electrons and 73% of the atoms' spin on one Mo, it has 4 Ga at 2.73 to 2.84 Å and 5 Sb at 2.99 to 3.02 Å. At a charge of +1, with one unpaired electron and 76% of the atoms' spin on one Mo, it has 4 Ga at 2.61 to 2.83 Å and 6 Sb at 3.01 to 3.10 Å. At a charge of 0, it has 4 Ga at 2.61 to 2.73 Å and 6 Sb at 3.06 to 3.11 Å.", "The defect's own relaxation in DD-RSH-CAM gained 0.02 eV at +4, 0.04 eV at +3, 0.03 eV at +2, 0.02 eV at +1, 0.01 eV at 0, 0.02 eV at −1 and 0.02 eV at −2.", "At a charge of +1 the defect can capture an electron from the conduction-band bottom, which frees 0.61 eV. The atoms then move, by 2.9 amu^½ Å in mass-weighted distance, and give 0.10 eV to phonons, so the emission peaks at 0.51 eV. By the forces that set off that motion, the phonons' mean energy is 18 meV, and so the Huang–Rhys factor is 5.8. That makes the band 0.10 eV wide at half its height in the cold, and 0.18 eV at 300 K. The two states' parabolas cross 0.63 eV up, which is the classical barrier to capture without light. Any error in DD-RSH-CAM's gap passes into these energies. Stiff modes rule the phonons' mean energy, so the Huang–Rhys factor is a lower bound. This isn't the light of a transition within Mo's own d or f shells, which wasn't calculated. This hybrid's light, as it's calculated here, wasn't checked against measurement.", "Where Mo has a partly filled d or f shell, its levels are less sure, since its starting structures and spins come from semilocal functionals, and a hybrid too can misplace such a shell. That near the valence-band top, and at so high a charge, (+2/+1) may not lie in the gap at all, given the error of the correction for the cell's size."]}, "run_times": ["HSE06 single point, with a search for lower states, in our DFT code, 2 runs (54 to 55 atoms): 106 to 175 s each on 8 vCPUs (AMD EPYC).", "HSE06 relaxation, with a search for lower states, in our DFT code, 13 runs (54 to 55 atoms): 77 to 1,757 s each on 8 vCPUs (AMD EPYC, Intel Xeon).", "HSE06 band edges of the host in our DFT code (2 atoms): 7 s on 16 vCPUs (AMD EPYC).", "DD-RSH-CAM single point, with a search for lower states, in our DFT code, 2 runs (54 to 55 atoms): 153 to 216 s each on 8 vCPUs (AMD EPYC).", "DD-RSH-CAM relaxation, with a search for lower states, in our DFT code, 12 runs (54 to 55 atoms): 134 to 5,606 s each on 8 vCPUs (AMD EPYC, Intel Xeon).", "DD-RSH-CAM band edges of the host in our DFT code (2 atoms): 6 s on 16 vCPUs (AMD EPYC).", "HSE06 single point of a reference in our DFT code (1 atoms): 11 s on 8 vCPUs (AMD EPYC).", "r²SCAN+rVV10 single point, with a search for lower states, in our DFT code, 4 runs (54 to 55 atoms): 95 to 210 s each on 8 vCPUs (AMD EPYC).", "r²SCAN+rVV10 single point of a reference in our DFT code (1 atoms): 4 s on 8 vCPUs (AMD EPYC).", "G₀W₀ of the host in our DFT code (2 atoms): 16 s on 16 vCPUs (Intel Xeon).", "G₀W₀ of a doped supercell in our DFT code (55 atoms): 128 s on 16 vCPUs (Intel Xeon)."]}